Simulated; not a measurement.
{"formula": "Na6O(PO4)Cl", "space_group": "F-43m", "property": "Bader charges", "method": {"name": "r²SCAN, with Bader's analysis of the density", "program": "our DFT code", "known_error": "In our tests on over 100 crystals, our DFT code's and VASP's mean charges of an element differed by 0.01 e in the median, and by about 0.3 e at most, in perchlorates, where our DFT code's match a calculation with all the electrons."}, "notes": ["A Bader charge is not an oxidation state: in a salt it's usually smaller, and in an alloy it also counts how the atoms share the space.", "Our own script averages the atoms' charges, and gives any maximum of the density on a bond between two like atoms of a non-metal or metalloid to those atoms.", "The remaining notes are on the crystal's structure and ground state.", "The gap in r²SCAN is typically 20 to 30% too narrow, by our tests."], "structure": {"cell": {"a": 9.339}, "sites": [["Na", "24f", 0.2361, 0, 0], ["P", "4c", 0.25, 0.25, 0.25], ["O", "4a", 0, 0, 0], ["O", "16e", 0.3459, 0.3459, 0.3459], ["Cl", "4d", 0.75, 0.75, 0.75]], "relaxed_in": "r²SCAN", "starting_structure": "a calculated one, made by putting other elements into a structure from the Materials Project or the Crystallography Open Database and relaxing it with the learned potential PET-OMat"}, "values": {"mean_charges_e": {"Na": 0.87, "P": 3.85, "O": -1.62, "Cl": -0.92}, "mean_basin_volumes_Å3": {"Na": 9.6, "P": 2.9, "O": 19.8, "Cl": 42.6}}, "ground_state": {"method": "r²SCAN", "program": "our DFT code", "energy_above_hull_meV_per_atom": 28, "magnetic_order": "none"}, "run_times": {"this_property": ["Our DFT code, r²SCAN single point with Bader charges (13 atoms, 6×6×6 k-mesh): 19 s on 4 vCPUs (Intel Xeon)."]}}